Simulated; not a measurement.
{"formula": "La3In7", "space_group": "Cmmm", "property": "orbital make-up of the electronic states", "method": {"name": "r²SCAN, with Löwdin's projections of the states", "program": "our DFT code", "known_error": "In our tests on 61 crystals, our DFT code and VASP agreed within 0.05 eV on a centre and 1 point on a share nine times in ten, but another choice of orbitals often changes a share by 10 to 60% of itself, and typically moves a centre by 0.1 eV, or by 0.3 for an early metal's d and 0.7 for a metal's p."}, "notes": ["Our DFT code projects the states on free atoms' orbitals, made orthogonal by Löwdin's method, and our own script averages over energy, so counts and shares are approximate.", "A shell's centre is the mean energy of the middle 80% of its filled states, over all its element's atoms, and its marks are the means around their 10% and 90% points. Its count includes its share of the bonds, so a formally empty shell has one too.", "Energies are from the Fermi level, and states are counted down to −12 eV, or −17 for La 5d, In 5s and In 5p. A shell may have gaps between its marks, so its centre is a mean and needn't be a level. Weight in a distant band can pull a mark far out, and the centre too.", "Densities of states are of both spins, and are converged to about 5%, except beside narrow peaks and in dips. Those at the Fermi level are averaged over about 0.1 eV, so beside a steep edge they take in its tail.", "The rest of the states lies in shells that aren't named, such as most elements' outer s, or in no orbital, as between the atoms. Most metals' empty p shells aren't projected on, so their neighbours' counts and shares take in part of that weight.", "The d shell of La is wide enough to take in part of the neighbours' states, so its weight in the filled states and at the Fermi level can be too high.", "The f shell of La is empty in the free atom, so its count is mixed in from other states, and its weight in the filled states and at the Fermi level depends much on the projection.", "These states are calculated without spin–orbit coupling, which would split In 5p."], "values": {"filled_shells": {"La 5d": {"electrons_per_atom": 2.4, "centre_eV": -1.92, "lower_mark_eV": -5.4, "upper_mark_eV": -0.4}, "La 4f": {"electrons_per_atom": 0.1, "centre_eV": -1.15, "lower_mark_eV": -3.8, "upper_mark_eV": -0.1}, "In 5s": {"electrons_per_atom": 1.2, "centre_eV": -5.14, "lower_mark_eV": -7.4, "upper_mark_eV": -2.4}, "In 5p": {"electrons_per_atom": 1.8, "centre_eV": -2.3, "lower_mark_eV": -6.2, "upper_mark_eV": -0.5}}, "states_at_the_fermi_level_per_eV_per_atom": 0.57, "mean_states_per_eV_per_atom_in_ranges_from_the_fermi_level": {"−1.5 to 0 eV": 0.7, "−0.3 to 0 eV": 0.49, "0 to 0.3 eV": 0.58, "0 to 1.5 eV": 0.61}, "shares_at_the_fermi_level_percent": {"In 5p": 41, "La 5d": 40, "In 5s": 8, "La 4f": 6, "the rest": 5}, "states_at_the_fermi_level_per_eV_per_atom_of_its_element": {"La 5d": 0.77, "La 4f": 0.11, "In 5s": 0.065, "In 5p": 0.34}}, "structure": {"cell": {"a": 4.804, "b": 24.129, "c": 4.784}, "sites": [["La", "2a", 0, 0, 0], ["La", "4i", 0, 0.1938, 0], ["In", "2c", 0.5, 0, 0.5], ["In", "4i", 0, 0.4009, 0], ["In", "4j", 0, 0.0988, 0.5], ["In", "4j", 0, 0.3034, 0.5]], "relaxed_in": "r²SCAN", "starting_structure": "a calculated one from the Open Quantum Materials Database"}, "ground_state": {"method": "r²SCAN", "program": "our DFT code", "energy_above_hull_meV_per_atom": 55, "magnetic_order": "none"}, "notes_on_the_results": {"notes": ["Within 1.5 eV of the Fermi level the density of states, per eV and atom and averaged over about 0.1 eV, is highest (0.92) at −1.10 eV. It stays above half of that from −1.98 to −0.38 eV, which reaches beyond those 1.5 eV. Within 1.5 eV of the Fermi level it is lowest (0.43) at −0.30 eV."]}, "run_times": {"this_property": ["Our DFT code, r²SCAN single point with density of states (10 atoms, 8×8×8 k-mesh, 14×14×14 k-mesh for the density of states): 73 s on 16 vCPUs (AMD EPYC)."]}}